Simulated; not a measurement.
{"formula": "PdCr3S6", "space_group": "R-3", "property": "a calculation that gave no result", "of": {"calculation": "magnetocrystalline anisotropy", "settings": {"functional": "r2SCAN", "self-consistent": false}}, "method": {"name": "magnetocrystalline anisotropy, for the crystal as relaxed in r²SCAN", "program": "dft"}, "notes": ["The remaining notes are on the crystal's structure and ground state.", "Without a U, r²SCAN can turn an insulating sulfide or selenide with moments into a metal, as r²SCAN did GaV₄S₈ in our tests, though most such metals had no gap in HSE06 either.", "r²SCAN can give a metal moments that are too large, or that the real one lacks, and can choose the wrong order."], "caution": "The crystal's structure or ground state is in some doubt; see the notes after the results.", "structure": {"cell": {"a": 5.947, "c": 17.275}, "sites": [["Pd", "3a", 0, 0, 0], ["Cr", "3b", 0, 0, 0.5], ["Cr", "6c", 0, 0, 0.1763], ["S", "18f", 0.0091, 0.3498, 0.7562]], "relaxed_in": "r²SCAN", "starting_structure": "a calculated one from the Alexandria database"}, "ground_state": {"method": "r²SCAN", "program": "dft", "energy_above_hull_meV_per_atom": 73, "magnetic_order": "ferrimagnetic", "kind_of_order_is_decided_in_this_method": false}, "notes_on_the_results": {"notes": ["The anisotropy is not settled, since the spins' response to spin–orbit coupling comes out unstable. An unstable response may be the method's fault, or the calculated collinear order may be no minimum.", "The remaining notes are on the crystal's structure and ground state.", "The magnetic order is undecided, since the lowest states are too close to rank with confidence."]}, "run_times": {"this_calculation": ["r²SCAN single point with force-theorem magnetic anisotropy, stopped by an error, 3 runs (10 atoms, 245 k-points, spin-polarised): 27 to 56 s each on 16 vCPUs (AMD EPYC), summing to 2.1 min."]}}